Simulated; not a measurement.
{"formula": "Gd5Bi3", "space_group": "P6_3/mcm", "property": "magnetic moments under pressure", "method": {"name": "r²SCAN+rVV10, from cells of slightly less and more volume with the shape and atoms relaxed, at 0 K", "program": "dft", "known_error": "In our tests of r²SCAN on three strongly magnetic metals, the net moment's fall with pressure was within 12% of the measured one in two of them, but three times too small in YFe₂, and in 29 crystals whose d ln m/d ln V was 1 or more, another meta-GGA found no magnetic order in half, and typically differed by a factor of two in the rest."}, "notes": ["The values leave out spin–orbit coupling.", "The remaining notes are on the crystal's structure and ground state.", "A non-collinear magnetic order, of which none was calculated, may be lower."], "caution": "The crystal's structure or ground state is in some doubt; see the notes after the results.", "values": {"log_moment_slope_with_log_volume": 0.08, "hydrostatic_bulk_modulus_GPa": 61.1}, "structure": {"cell": {"a": 9.25, "c": 6.41}, "sites": [["Gd", "4d", "1/3", "2/3", 0], ["Gd", "6g", 0.2505, 0, 0.25], ["Bi", "6g", 0.6138, 0, 0.25]], "relaxed_in": "r²SCAN+rVV10", "starting_structure": "a calculated one from the Open Quantum Materials Database"}, "ground_state": {"method": "r²SCAN+rVV10", "program": "dft", "energy_above_hull_meV_per_atom": 0, "magnetic_order": "antiferromagnetic"}, "notes_on_the_results": {"notes": ["With 2% less and more volume (steps of 0.02 in ln V), and the shape and atoms relaxed, in the same magnetic order, the pressure changes by +1.27 and −1.17 GPa, which is a bulk modulus of 61.1 GPa. Each 1% of volume changes a by 0.31% and c by 0.39%.", "The integral of the spin density's size, which is 4.99 μB per atom, changes by −0.17% when squeezed and by +0.17% when stretched, so d ln m/d ln V is 0.08.", "The remaining notes are on the crystal's structure and ground state.", "In its magnetic order, a distortion strains the crystal by up to 0.4% and shifts atoms by up to 0.09 Å, which is averaged out in the structure that is given.", "r²SCAN+rVV10 can choose the wrong magnetic order in a metal."]}, "run_times": {"this_property": ["r²SCAN+rVV10 relaxation in a fixed cell, 7 runs (32 atoms, 96 k-points, spin-polarised): from 3.0 min to 15 min (both of those: 4 steps) on 16 vCPUs, summing to 53 min."]}}